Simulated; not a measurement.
{"material": "amorphous Al₄₉P₃₀B₂₁ oxide", "nominal_atomic_percent": {"Al": 17.5, "B": 7.5, "O": 64.29, "P": 10.71}, "how_its_cells_were_made": "The learned potential PET-MAD-S 1.6 cooled 6 melts of about 101 atoms (starting temperature 3500 to 4500 K) at 97 to 120 K/ps, with its pressure corrected to DFT's, to 45% of their starting temperature, and then to 300 K in a few ps. VASP, in r²SCAN+rVV10 without spin, then relaxed each glass's atoms and volume at 0 K. Springs kept the hot anions from pairing. So fast a quench leaves more disorder than a real glass has, and the composition may really crystallise or unmix.", "cell": "Number 1 of 6. One cell's values scatter about the glass's.", "atoms_in_the_cell": {"Al": 18, "B": 7, "O": 65, "P": 11}, "structure": {"method": "A learned potential's quench, last relaxed in r²SCAN+rVV10 by our DFT code.", "cubic_cell_side_angstrom": 10.941, "positions_angstrom": {"Al": [[9.18, 8.27, 10.78], [5.04, 5.71, 10.9], [1.87, 0.24, 10.37], [7.26, 6.58, 6.44], [5.7, 3.39, 1.91], [2.49, 2.09, 5.87], [1.72, 3.47, 2.86], [0.9, 8.36, 9.37], [9.9, 1.09, 4.68], [8.91, 3.01, 9.45], [0.5, 1.56, 8.12], [5.8, 10.74, 8.77], [1.33, 7.62, 4.65], [0.12, 4.5, 7.74], [0.81, 8.09, 1.52], [3.61, 2.2, 8.72], [5.07, 2.09, 6.48], [4.32, 10.84, 4.22]], "B": [[3.55, 7.9, 1.72], [4.1, 5.64, 2.75], [3.11, 6.72, 6.46], [1.33, 5.61, 2.71], [7.68, 8.82, 1.93], [0.38, 3.34, 5.13], [0.76, 9.98, 3.55]], "O": [[7.66, 9.21, 3.27], [7.19, 2.82, 9.04], [6.74, 1.48, 6.19], [10.25, 6.03, 7.7], [4.84, 1.12, 8.03], [4.73, 5.24, 4.0], [3.96, 1.24, 5.29], [9.16, 1.64, 10.53], [0.03, 7.54, 5.8], [0.95, 6.9, 2.99], [1.6, 4.56, 8.75], [2.43, 7.72, 1.03], [1.07, 1.43, 6.54], [4.77, 2.94, 9.9], [5.51, 3.66, 5.71], [4.82, 4.94, 1.57], [6.21, 0.86, 10.21], [3.45, 2.9, 7.11], [0.35, 9.51, 2.33], [9.13, 10.04, 10.55], [0.47, 4.26, 6.09], [2.07, 2.17, 1.82], [6.56, 5.32, 10.22], [1.9, 9.69, 9.6], [4.55, 9.33, 5.05], [6.68, 2.95, 0.55], [5.83, 7.55, 6.22], [7.48, 10.79, 7.97], [7.36, 5.68, 7.95], [8.91, 4.76, 9.76], [5.97, 0.13, 3.58], [3.36, 5.73, 7.41], [2.49, 6.52, 5.32], [3.5, 8.0, 6.86], [7.05, 5.49, 5.07], [0.46, 4.62, 2.5], [7.4, 10.15, 5.49], [1.7, 9.25, 4.27], [10.44, 0.33, 8.83], [0.29, 0.43, 0.23], [5.23, 9.64, 7.45], [4.3, 9.1, 1.44], [6.55, 3.68, 3.4], [3.29, 0.59, 0.42], [9.15, 0.76, 6.3], [1.89, 7.01, 8.93], [2.67, 5.08, 2.73], [4.12, 7.05, 2.6], [8.25, 7.18, 9.76], [5.24, 9.55, 10.01], [10.24, 2.77, 4.59], [0.23, 0.15, 4.08], [10.92, 7.91, 10.88], [5.45, 7.38, 0.19], [8.66, 7.62, 6.6], [1.71, 3.02, 4.54], [10.35, 3.0, 8.38], [8.43, 0.64, 3.69], [8.62, 8.02, 1.48], [6.72, 9.38, 1.08], [4.52, 2.13, 2.05], [3.63, 5.48, 9.9], [3.22, 0.2, 2.89], [2.0, 1.6, 9.19], [10.55, 8.42, 8.13]], "P": [[7.78, 5.76, 9.42], [7.35, 10.57, 3.96], [10.12, 7.41, 7.05], [9.97, 0.35, 10.3], [7.71, 0.38, 6.58], [4.83, 8.68, 6.4], [6.2, 2.36, 10.14], [5.42, 8.88, 0.39], [3.3, 1.25, 1.79], [2.62, 5.7, 8.79], [5.98, 4.51, 4.57]]}}, "density": {"method": "The volume that VASP's r²SCAN+rVV10 gave after the learned potential's quench.", "known_error": "It was 4% from the measured density (root mean square) in 45 oxide glasses and dense films.", "g_per_cm3": 2.46}, "thermal_conductivity": {"method": "Calculated by the harmonic theory of Allen and Feldman, in r²SCAN+rVV10 without spin, by our plane-wave PAW DFT code. That relaxed the cell's atoms again at its volume, to 0.003 eV/Å, and found its force constants by perturbation theory, at 500 eV and Γ. They were interpolated to 4×4×4 wavevectors, with the long-ranged forces of the Born charges. A mode's diffusivity sums its couplings to the others by the heat flux, and we gave that sum's delta function a Gaussian's standard deviation of 1.6 meV, which is four spacings of the lower half of the modes. The modes have Bose–Einstein statistics, and the structure is frozen at every temperature. Anharmonicity, the long free paths of sound waves, any electrons' heat and a film's interfaces are left out.", "known_error": "It usually reads low, and it failed its check on films. For about 55 bulk oxide glasses at room temperature, it gave a median 0.8 of the measured value, and 0.65 to 1.1 for eight in ten. About a quarter of those were measured as diffusivities, which we multiplied by our own heat capacities. For 19 oxide and nitride films the median was 0.8 too, but that range was 0.5 to 1.6, and it predicted the changes between one laboratory's films no better than assuming none. In–Zn and In–Ga–Zn oxides read 0.45 to 0.75, and no oxide of Hf or Zr could be checked. Other temperatures are nearly unchecked, and the cold values can be much lower still, as Si₃N₄'s was at 100 K.", "at_300_k_w_per_m_k": 0.796, "along_x_y_and_z_at_300_k_w_per_m_k": [0.778, 0.827, 0.783], "by_temperature_w_per_m_k": {"100 K": 0.396, "150 K": 0.547, "200 K": 0.655, "250 K": 0.735, "300 K": 0.796, "400 K": 0.88, "500 K": 0.932, "600 K": 0.967}}, "dielectric_response": {"method": "Perturbation theory in r²SCAN+rVV10 by our DFT code, on a shifted 2×2×2 mesh, with the ions' part from the harmonic modes at Γ. One soft mode can dominate that part in a cell.", "known_error": "These weren't themselves checked against measurements. In 356 oxide cells both constants were a median 2% above those of a method in VASP, whose static constant erred by about 25% against measured oxides. That one was 1.6 to 1.8 times too high for five of nine films with much La or Zr, and only 0.4 to 0.6 of the four highest measured constants, those of Nb₂O₅, SrTa₂O₆, LaLuO₃ and a bismuth borate.", "electronic_dielectric_constant": 2.31, "static_dielectric_constant": 4.65, "mean_born_charges_e": {"Al": 2.75, "B": 2.21, "O": -1.59, "P": 3.49}}, "run_times": ["r²SCAN+rVV10 relaxation, perturbation theory with a field and Allen–Feldman sums in our DFT code (101 atoms): 347 s on 16 vCPUs (AMD EPYC)."]}